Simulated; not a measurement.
{"formula": "Th2Mn2Ge2C", "space_group": "C2/m", "property": "electric field gradients and quadrupole couplings", "method": {"name": "r²SCAN", "program": "dft", "known_error": "In our tests on 74 crystals, none a known magnet or with a U, 83 quadrupole couplings lay typically 10% from the measured ones, but small ones can be far off, and in four salts with nearly degenerate d orbitals Fe's Mössbauer splittings were mostly 1.6 to 3 times too large."}, "notes": ["The gradients are for atoms at rest. Vzz is the tensor's principal value of largest size. A coupling is the size of eQVzz/h, for the isotope's tabulated quadrupole moment Q (Stone, IAEA, INDC(NDS)-0833, 2021).", "Spin–orbit coupling is left out, which can move the gradients at and beside Th. In our tests it moved some heavy elements' by next to nothing, and Bi's in Bi₂Se₃ by over half.", "We haven't compared a gradient at Th with measurement, so the known error doesn't cover it.", "The gradients are those of the magnetic state, whose order, uneven filling of the orbitals or slight distortion can give a site a gradient or an asymmetry that the structure's symmetry forbids. Where it makes a site's atoms differ, the largest is given. An NQR line leaves out the hyperfine field of that order, which would split it.", "The remaining notes are on the crystal's structure and ground state.", "r²SCAN can give a metal moments that are too large, or that the real one lacks, and can choose the wrong order."], "caution": "Some of these results are doubtful; see the notes after them.", "structure": {"cell": {"a": 12.015, "b": 4.031, "c": 7.169, "beta": 130.14}, "sites": [["Th", "4i", 0.4441, 0, 0.1745], ["Mn", "4i", 0.1949, 0, 0.3134], ["Ge", "4i", 0.1611, 0, 0.6303], ["C", "2a", 0, 0, 0]], "relaxed_in": "r²SCAN", "starting_structure": "a calculated one from the Open Quantum Materials Database"}, "values": {"sites": {"Th": {"Vzz_1e21_V_per_m2": -17.6, "asymmetry": 0.5, "isotope": "229Th", "quadrupole_coupling_size_MHz": 1321, "highest_NQR_line_MHz": 379}, "Mn": {"Vzz_1e21_V_per_m2": -5.06, "asymmetry": 0.03, "Vzz_axis": "towards a neighbouring C", "isotope": "55Mn", "quadrupole_coupling_size_MHz": 40.3, "highest_NQR_line_MHz": 12.1}, "Ge": {"Vzz_1e21_V_per_m2": 10.1, "asymmetry": 0.2, "isotope": "73Ge", "quadrupole_coupling_size_MHz": 48.0, "highest_NQR_line_MHz": 7.97}, "C": {"Vzz_1e21_V_per_m2": -1.24, "asymmetry": 0.32}}}, "ground_state": {"method": "r²SCAN", "program": "dft", "energy_above_hull_meV_per_atom": 17, "magnetic_order": "antiferromagnetic"}, "notes_on_the_results": {"notes": ["By Löwdin's projections, Mn's d orbitals hold 5.61 electrons, and dxy + dx²−y² − (dxz + dyz)/2 − dz² is −0.01, with z along the axis of Vzz. These counts move charge from anions to cations, so they compare only between sites with like neighbours, and to about 0.03 electron. A positive imbalance makes Vzz more positive, but uneven p orbitals, which aren't counted, often outweigh it.", "At Th, Ge and C, a coarser mesh of k-points may change the gradient by up to a quarter, or by 0.04 × 10²¹ V/m² where it is small."]}, "run_times": {"this_property": ["r²SCAN single point with electric field gradients, 2 runs (14 atoms, spin-polarised): 56 s (384 k-points) and 1.7 min (768 k-points) on 16 vCPUs (Intel Xeon).", "r²SCAN single point (14 atoms, 384 k-points, spin-polarised): 63 s on 16 vCPUs (Intel Xeon).", "Together these used 59 vCPU-minutes."]}}